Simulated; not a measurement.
{"subject": "A step of wet etching: the Si–C bond of SiH–CH₂ at a corner of the cage Si₄(CH₂)₆, whose other corners bear H, attacked in water by H₃O⁺ (hydrolysis), with 3 further water molecules", "context": "The cluster is a free molecule that stands for one site of SiC, with no lattice to hold it. The etchant is met in acid baths. Clusters and etchants are crossed systematically, so this needn't be a workable etch, and one step's rate isn't a film's etch rate.", "cluster_smiles": "C1[SiH]2C[SiH]3C[SiH]1C[SiH:1](C2)[CH2:2]3", "etchant_smiles": "[OH3+:3]", "numbered_atoms": "1 is the centre, 2 leaves it, and 3 or an atom like it attacks. Protons on N, O, S and halogens are free to move, so the names are of the starting forms.", "total_charge": 1, "method": {"search": "A learned potential (OrbMol-v2), with a correction for the solvent that we fitted to DFT, searched at random for the complexes, intermediates and saddles, with protons passing directly or by way of the other molecules. It kept only paths on which the named etchant breaks the named bond, though a water may bind the centre too, and which leave the cluster's other bonds whole. So an attack by another of the molecules, on another bond or on a capping group may be faster. Most of that search ran on a quicker network that we taught to copy the potential, which then refined the lowest. All structures are closed shells, so no path by way of radicals, or of the solid's own electrons and holes, was searched.", "structures_and_vibrations": "B3LYP-D4 in PySCF, in a C-PCM continuum of water with SMD's radii (but at least 2 Å for metals), then converged the lowest candidates, followed each saddle downhill to both its ends by relaxations in short steps, and gave the vibrations, by differences of its forces. Its basis is def2-SVP on H to F, and def2-TZVP on heavier atoms without the main groups' f functions, with diffuse functions on N, chalcogens and halogens. Every structure, vibration and energy here is from DFT or beyond. ", "energies": "Final energies are single points by PySCF, in the def2-TZVPD basis with density fitting, in SMD's continuum of water at 25 °C, with SMD18's radii for Br and I and at least 2 Å for each metal. Elements past Kr have def2's scalar-relativistic core potentials, and there is no other relativity, no spin–orbit coupling and no counterpoise correction. The second continuum is C-PCM, with 1.2 times the van der Waals radii (1.32 Å for H, and at least 2.4 Å for metals) and no surface tensions. The values in a vacuum are on the same structures. There most ions with two or more negative charges don't bind their last electrons, which only the basis holds in. CCSD(T) is a composite estimate of its basis limit in a vacuum, with ωB97M-V's solvation energy added: Hartree–Fock in quadruple zeta, MP2's correlation extrapolated from triple and quadruple zeta (both by PySCF), and Psi4's DLPNO-CCSD(T) less its local MP2 in triple zeta, with its normal cut-offs, but for a tight one on pairs and looser ones on triples. The bases are jun-cc-pV(n+d)Z for H, B to F and Al to Cl, cc-pwCVnZ for the d block, and aug-cc-pwCVnZ less its highest diffuse shell for the heavier p block, with core potentials from Cu on. The d block's outer cores and the heavier p block's d shells are correlated, and other cores are frozen. On 14 small reactions of ours, the local approximation was 0.014 eV (0.6% of their mean size) from canonical CCSD(T) on average, and at most 0.04 eV (3%), and bound every complex a little too weakly.", "charges_and_bond_orders": "Charges, Wiberg's bond orders (both in intrinsic atomic orbitals) and frontier levels are ωB97M-V's in SMD. Atoms are numbered by their lines in that point's own structure, and angles are in degrees.", "free_energies": "A free energy adds to each method's energy the zero-point and thermal terms of a rigid rotor and harmonic oscillator, with Grimme's free-rotor entropy for soft modes, at 1 mol/L. Each state is the lowest arrangement that was found for it, with no symmetry number or entropy of conformers, so values are for one bond. Changes of conformer and of hydrogen bonds, the moves of protons away from an intermediate's centre or within the reactants' and products' complexes, and a metal's uptake of water are all taken to be fast.", "barriers_and_rates": "The barrier is the largest rise in free energy along the path, from the separate reactants, their complex, or any intermediate that is reached before that rise's top. B3LYP-D4, with estimated thermal terms, judges which minima off the path are so reached. But where such a minimum seemed deep enough to raise the barrier, and its way in lay within about 30 kJ/mol of that top, ωB97M-V at 25 °C settles it for all methods. Every method's barrier is along the path that is lowest by ωB97M-V, which needn't be its own lowest. Rates are Eyring's, with no tunnelling or recrossing. The continuum is that of pure water at 25 °C at every temperature, which is a rough stand-in for a hot or concentrated bath, and its own entropy is counted in the energy. Bringing molecules together costs a gas's entropy here, so a barrier from the separate reactants probably grows too fast with temperature, by roughly 15 kJ/mol in 100 K, and these rates give no reliable activation energy."}, "known_errors": "These calculations missed their check against measurements, in every method. On 31 measured rates of molecules in water, ωB97M-V's barriers are 13 kJ/mol (17%) off on average, which is over a hundredfold in rate. It orders 49 of 53 clearly different pairs of molecules' rates rightly, but its differences are about as far off as the measured ones are large. Against 19 etch rates of Si, Ge and their compounds, each taken as one site's barrier, it's 27 kJ/mol (30%) off, and orders only 16 of 21 clear pairs rightly, so it doesn't predict selectivities. Its 22 activation energies are 30 kJ/mol (51%) too low on average. No molecule tested an oxidation, fluoride's attack on Si, or any bond of Si or Ge but Si–O, and nothing tested HfO₂, ZrO₂, a low-k film or any III–V compound but AlN. H₃O⁺ has to stay beside the bond, and one of its own few waters attacks, so its barrier is probably higher than in a bath. Water's own path also runs in such a bath, so a barrier above water's doesn't mean that this etchant slows the step. In our own tests, three new searches in place of the one, with an earlier and less thorough way of following them up, moved 102 barriers by 4 kJ/mol (6%) on average, 13 of them by over 10, and by at most 26. Converging and vibrating the structures again in a triple-zeta basis on every atom moved 21 smaller cases' barriers by 1.2 kJ/mol (1.4%) on average, and by at most 4. The forces leave out the grid's response. Adding it, on a finer grid, moved 34 structures' free energies by 0.3 kJ/mol on average (0.4% of a typical barrier), and by at most 3.", "separate_reactants": {"about": "The zero of every level is the cluster alone at 1 mol/L, and the etchant together with its waters at 1 mol/L, each in the continuum.", "cluster": {"centre": "Si8", "centre's_charge": 1.21, "centre's_neighbours": [{"atoms": "Si8–C10", "group": "CH₂(Si), which leaves", "length_ang": 1.879, "bond_order": 0.84, "charge": -1.08}, {"atoms": "Si8–C7", "group": "CH₂(Si)", "length_ang": 1.879, "bond_order": 0.84, "charge": -1.08, "angle_from_the_leaving_atom": 109}, {"atoms": "Si8–C9", "group": "CH₂(Si)", "length_ang": 1.879, "bond_order": 0.84, "charge": -1.08, "angle_from_the_leaving_atom": 109}, {"atoms": "Si8–H22", "group": "H", "length_ang": 1.494, "bond_order": 0.91, "charge": -0.17, "angle_from_the_leaving_atom": 110}], "highest_filled_eV": -9.681, "lowest_empty_eV": 0.779}, "etchant_with_its_waters": {"molecules": "H₃O⁺ + 3 H₂O", "highest_filled_eV": -12.24, "imaginary_modes_counted_as_real_per_cm": ["30i"]}}, "mechanism": "dissociative: the bond breaks before the new group binds", "lowest_path_found": [{"point": "the reactants' complex", "molecules": "Si₄C₆H₁₆ + H₃O⁺ + 3 H₂O", "free_energy_at_25_C_kJ_per_mol": {"ωB97M-V": 34.7, "PBE0-D3(BJ)": 30.2, "r²SCAN-D4": 34.6, "LC-ωPBE-D3(BJ)": 32.0, "ωB97M-V in C-PCM": 48.1}, "energy_without_thermal_terms_by_ωB97M-V_kJ_per_mol": -24.7, "centre": "Si8", "centre's_charge": 1.2, "centre's_neighbours": [{"atoms": "Si8–C10", "group": "CH₂(Si), which leaves", "length_ang": 1.878, "bond_order": 0.85, "charge": -1.08}, {"atoms": "Si8–C7", "group": "CH₂(Si)", "length_ang": 1.878, "bond_order": 0.85, "charge": -1.08, "angle_from_the_leaving_atom": 109}, {"atoms": "Si8–C9", "group": "CH₂(Si)", "length_ang": 1.877, "bond_order": 0.85, "charge": -1.08, "angle_from_the_leaving_atom": 109}, {"atoms": "Si8–H26", "group": "H", "length_ang": 1.497, "bond_order": 0.9, "charge": -0.18, "angle_from_the_leaving_atom": 110}], "imaginary_modes_counted_as_real_per_cm": ["24i"]}, {"point": "saddle 1", "what": "Between the two ends of its descents, H32 moves from O11 to C10, H34 moves from O12 to O13 and H36 moves from O13 to O11.", "unstable_mode_per_cm": "311i", "that_mode_mostly_changes": ["O11–H32", "C10–H32"], "free_energy_at_25_C_kJ_per_mol": {"ωB97M-V": 167.6, "PBE0-D3(BJ)": 160.8, "r²SCAN-D4": 157.6, "LC-ωPBE-D3(BJ)": 167.6, "ωB97M-V in C-PCM": 168.3}, "energy_without_thermal_terms_by_ωB97M-V_kJ_per_mol": 112.3, "centre": "Si8", "centre's_charge": 1.26, "centre's_neighbours": [{"atoms": "Si8–C10", "group": "CH₃(Si), which leaves", "length_ang": 1.974, "bond_order": 0.59, "charge": -1.08}, {"atoms": "Si8–C7", "group": "CH₂(Si)", "length_ang": 1.858, "bond_order": 0.88, "charge": -1.08, "angle_from_the_leaving_atom": 108}, {"atoms": "Si8–C9", "group": "CH₂(Si)", "length_ang": 1.857, "bond_order": 0.88, "charge": -1.09, "angle_from_the_leaving_atom": 109}, {"atoms": "Si8–H26", "group": "H", "length_ang": 1.481, "bond_order": 0.92, "charge": -0.14, "angle_from_the_leaving_atom": 103}], "other_changing_bonds": [{"atoms": "C10–H32", "length_ang": 1.233, "bond_order": 0.54}, {"atoms": "O11–H32", "length_ang": 1.503, "bond_order": 0.21}]}, {"point": "intermediate 1", "what": "an intermediate with the bond whole", "molecules": "Si₄C₆H₁₇⁺ + 4 H₂O", "free_energy_at_25_C_kJ_per_mol": {"ωB97M-V": 159.6, "PBE0-D3(BJ)": 158.6, "r²SCAN-D4": 155.6, "LC-ωPBE-D3(BJ)": 162.4, "ωB97M-V in C-PCM": 155.7}, "energy_without_thermal_terms_by_ωB97M-V_kJ_per_mol": 105.3, "centre": "Si8", "centre's_charge": 1.26, "centre's_neighbours": [{"atoms": "Si8–C10", "group": "CH₃(Si), which leaves", "length_ang": 1.993, "bond_order": 0.58, "charge": -1.03}, {"atoms": "Si8–C7", "group": "CH₂(Si)", "length_ang": 1.854, "bond_order": 0.88, "charge": -1.09, "angle_from_the_leaving_atom": 108}, {"atoms": "Si8–C9", "group": "CH₂(Si)", "length_ang": 1.856, "bond_order": 0.88, "charge": -1.08, "angle_from_the_leaving_atom": 109}, {"atoms": "Si8–H26", "group": "H", "length_ang": 1.479, "bond_order": 0.92, "charge": -0.14, "angle_from_the_leaving_atom": 103}]}, {"point": "saddle 2", "what": "Between the two ends of its descents, Si8–C10 breaks.", "unstable_mode_per_cm": "223i", "that_mode_mostly_changes": ["Si8–C10"], "free_energy_at_25_C_kJ_per_mol": {"ωB97M-V": 160.4, "PBE0-D3(BJ)": 165.6, "r²SCAN-D4": 163.6, "LC-ωPBE-D3(BJ)": 169.4, "ωB97M-V in C-PCM": 161.7}, "energy_without_thermal_terms_by_ωB97M-V_kJ_per_mol": 106.1, "note": "By ωB97M-V, with the thermal terms, it lies under a neighbouring minimum, and so is no barrier from that side.", "centre": "Si8", "centre's_charge": 1.34, "centre's_neighbours": [{"atoms": "Si8–C10", "group": "CH₃(Si), which leaves", "length_ang": 2.376, "bond_order": 0.23, "charge": -0.91}, {"atoms": "Si8–C7", "group": "CH₂(Si)", "length_ang": 1.832, "bond_order": 0.93, "charge": -1.09, "angle_from_the_leaving_atom": 97}, {"atoms": "Si8–C9", "group": "CH₂(Si)", "length_ang": 1.83, "bond_order": 0.93, "charge": -1.09, "angle_from_the_leaving_atom": 104}, {"atoms": "Si8–H26", "group": "H", "length_ang": 1.471, "bond_order": 0.93, "charge": -0.09, "angle_from_the_leaving_atom": 98}]}, {"point": "intermediate 2", "what": "an intermediate with the bond broken and nothing in its place", "molecules": "Si₄C₆H₁₇⁺ + 4 H₂O", "free_energy_at_25_C_kJ_per_mol": {"ωB97M-V": 169.0, "PBE0-D3(BJ)": 174.5, "r²SCAN-D4": 171.6, "LC-ωPBE-D3(BJ)": 179.6, "ωB97M-V in C-PCM": 174.9}, "energy_without_thermal_terms_by_ωB97M-V_kJ_per_mol": 113.9, "centre": "Si8", "centre's_charge": 1.37, "centre's_neighbours": [{"atoms": "Si8–C10", "group": "CH₃(Si), which leaves", "length_ang": 2.612, "bond_order": 0.15, "charge": -0.87}, {"atoms": "Si8–C7", "group": "CH₂(Si)", "length_ang": 1.823, "bond_order": 0.95, "charge": -1.09, "angle_from_the_leaving_atom": 101}, {"atoms": "Si8–C9", "group": "CH₂(Si)", "length_ang": 1.821, "bond_order": 0.96, "charge": -1.1, "angle_from_the_leaving_atom": 94}, {"atoms": "Si8–H26", "group": "H", "length_ang": 1.474, "bond_order": 0.93, "charge": -0.08, "angle_from_the_leaving_atom": 94}], "imaginary_modes_counted_as_real_per_cm": ["28i"]}, {"point": "held point 1", "what": "No lower saddle was found for this part, in which Si8–O14 forms and H39 moves from O14 to O11. In its place this is the structure relaxed with Si8–O14 held apart, from which DFT falls to the bonded side when it's let go.", "force_left_on_that_bond_eV_per_ang": 0.09, "free_energy_at_25_C_kJ_per_mol": {"ωB97M-V": 168.1, "PBE0-D3(BJ)": 173.6, "r²SCAN-D4": 170.8, "LC-ωPBE-D3(BJ)": 178.6, "ωB97M-V in C-PCM": 174.7}, "energy_without_thermal_terms_by_ωB97M-V_kJ_per_mol": 111.0, "note": "By ωB97M-V, with the thermal terms, it lies under a neighbouring minimum, and so is no barrier from that side.", "centre": "Si8", "centre's_charge": 1.36, "centre's_neighbours": [{"atoms": "Si8–C10", "group": "CH₃(Si), which leaves", "length_ang": 2.615, "bond_order": 0.15, "charge": -0.88}, {"atoms": "Si8–C7", "group": "CH₂(Si)", "length_ang": 1.821, "bond_order": 0.95, "charge": -1.09, "angle_from_the_leaving_atom": 101}, {"atoms": "Si8–C9", "group": "CH₂(Si)", "length_ang": 1.821, "bond_order": 0.95, "charge": -1.1, "angle_from_the_leaving_atom": 94}, {"atoms": "Si8–O14", "group": "OH₂", "length_ang": 3.767, "bond_order": 0, "charge": -0.79, "hydrogen_bonds_accepted": 1, "angle_from_the_leaving_atom": 164}, {"atoms": "Si8–H26", "group": "H", "length_ang": 1.473, "bond_order": 0.93, "charge": -0.08, "angle_from_the_leaving_atom": 94}]}, {"point": "the products' complex", "molecules": "Si₄C₆H₁₈O + H₃O⁺ + 2 H₂O", "free_energy_at_25_C_kJ_per_mol": {"ωB97M-V": -30.6, "PBE0-D3(BJ)": -27.4, "r²SCAN-D4": -33.5, "LC-ωPBE-D3(BJ)": -25.4, "ωB97M-V in C-PCM": -26.3}, "energy_without_thermal_terms_by_ωB97M-V_kJ_per_mol": -89.8, "centre": "Si8", "centre's_charge": 1.41, "centre's_neighbours": [{"atoms": "Si8–C10", "group": "CH₃(Si), which leaves", "length_ang": 6.071, "bond_order": 0, "charge": -0.88}, {"atoms": "Si8–C7", "group": "CH₂(Si)", "length_ang": 1.86, "bond_order": 0.84, "charge": -1.11}, {"atoms": "Si8–C9", "group": "CH₂(Si)", "length_ang": 1.855, "bond_order": 0.85, "charge": -1.1}, {"atoms": "Si8–O12", "group": "OH", "length_ang": 1.692, "bond_order": 0.68, "charge": -0.85, "hydrogen_bonds_accepted": 1}, {"atoms": "Si8–H26", "group": "H", "length_ang": 1.488, "bond_order": 0.88, "charge": -0.19}]}], "barrier": {"at_25_C_kJ_per_mol": {"ωB97M-V": 169.0, "PBE0-D3(BJ)": 174.5, "r²SCAN-D4": 171.6, "LC-ωPBE-D3(BJ)": 179.6, "ωB97M-V in C-PCM": 174.9}, "range_over_the_methods_kJ_per_mol": 10.6, "that_range_as_percent_of_ωB97M-V's_barrier": 6, "by_ωB97M-V_it_runs": "from the separate reactants to intermediate 2", "its_parts_by_ωB97M-V_kJ_per_mol": {"energy_in_a_vacuum": 98.9, "the_continuum": 14.9, "zero_point_energy": 5.2, "thermal_enthalpy": 3.8, "minus_T_times_entropy": 46.1}}, "rates": [{"celsius": 25, "barrier_by_ωB97M-V_kJ_per_mol": 169.0, "log10_of_the_rate_per_second_with_1_mol_per_L_of_etchant": {"ωB97M-V": -16.8, "PBE0-D3(BJ)": -17.8, "r²SCAN-D4": -17.3, "LC-ωPBE-D3(BJ)": -18.7, "ωB97M-V in C-PCM": -17.8}, "log10_of_the_dilute_rate_constant_from_the_separate_reactants_by_ωB97M-V_L_per_mol_s": -16.8}, {"celsius": 80, "barrier_by_ωB97M-V_kJ_per_mol": 178.0, "log10_of_the_rate_per_second_with_1_mol_per_L_of_etchant": {"ωB97M-V": -13.5, "PBE0-D3(BJ)": -14.2, "r²SCAN-D4": -13.8, "LC-ωPBE-D3(BJ)": -15.0, "ωB97M-V in C-PCM": -14.4}}, {"celsius": 160, "barrier_by_ωB97M-V_kJ_per_mol": 193.0, "log10_of_the_rate_per_second_with_1_mol_per_L_of_etchant": {"ωB97M-V": -10.3, "PBE0-D3(BJ)": -10.8, "r²SCAN-D4": -10.4, "LC-ωPBE-D3(BJ)": -11.4, "ωB97M-V in C-PCM": -10.9}}], "net_reaction": {"about": "That bond's reaction with the neutral reagent, between separate molecules in the continuum with no explicit water, each at 1 mol/L but for water, which is pure. Against eight measured equilibria, ωB97M-V's net reactions are 28 kJ/mol (109%) too favourable for the four in which HF replaces a borate's OH, and 6 (47%) off on average for the rest.", "smiles": "C1[SiH]2C[SiH]3C[SiH]1C[SiH](C2)C3 + O >> C[SiH]1C[SiH]2C[SiH](O)C[SiH](C1)C2", "free_energy_at_25_C_kJ_per_mol": {"ωB97M-V": -55.0, "PBE0-D3(BJ)": -48.8, "r²SCAN-D4": -59.1, "LC-ωPBE-D3(BJ)": -47.1, "CCSD(T)": -52.5, "ωB97M-V in C-PCM": -57.6}, "energy_without_thermal_terms_by_ωB97M-V_kJ_per_mol": -80.0}, "starts_in_the_search": 9546, "series": ["SiR with three bridges to the cage Si₄(CH₂)₆, in which what changes is the group R on the centre", "SiH–CH₂ at a corner of the cage Si₄(CH₂)₆, whose other corners bear H with each etchant"], "run_times": ["search by a learned potential (OrbMol-v2) plus a model of solvation (39 atoms): 1,084 s on 32 vCPUs (Intel Xeon).", "convergence of saddles, with the descents to their ends, by B3LYP-D4 in C-PCM water, in PySCF, 4 runs (39 atoms): 1,487 to 3,215 s each on 16 vCPUs (AMD EPYC).", "relaxation of the lowest candidates by B3LYP-D4 in C-PCM water, in PySCF, 6 runs (39 atoms): 82 to 878 s each on 16 vCPUs (AMD EPYC).", "vibrations by B3LYP-D4 in C-PCM water, in PySCF, 8 runs (29 to 39 atoms): 776 to 3,166 s each on 32 vCPUs (AMD EPYC, Intel Xeon).", "def2-TZVPD single points in PySCF, in four functionals in SMD water, and in ωB97M-V also in C-PCM and a vacuum, 9 runs (39 atoms): 1,067 to 1,797 s each on 8 vCPUs (AMD EPYC, Intel Xeon).", "search by a learned potential (OrbMol-v2) plus a model of solvation, 3 runs (13 to 29 atoms): 36 to 310 s each on 16 vCPUs (AMD EPYC, Intel Xeon).", "relaxation of the lowest candidates by B3LYP-D4 in C-PCM water, in PySCF, 2 runs (26 to 29 atoms): 63 to 425 s each on 8 vCPUs (AMD EPYC).", "vibrations by B3LYP-D4 in C-PCM water, in PySCF (26 atoms): 1,154 s on 16 vCPUs (AMD EPYC).", "relaxation of the lowest candidates by B3LYP-D4 in C-PCM water, in PySCF, 2 runs (3 to 13 atoms): 17 to 107 s each on 4 vCPUs (AMD EPYC).", "vibrations by B3LYP-D4 in C-PCM water, in PySCF, 2 runs (3 to 13 atoms): 7 to 149 s each on 4 vCPUs (AMD EPYC, Intel Xeon).", "search by a learned potential (OrbMol-v2) plus a model of solvation (3 atoms): 10 s on 4 vCPUs (AMD EPYC).", "def2-TZVPD single points in PySCF, in four functionals in SMD water, and in ωB97M-V also in C-PCM and a vacuum, 4 runs (3 to 29 atoms): 18 to 1,068 s each on 4 vCPUs (AMD EPYC, Intel Xeon)."]}